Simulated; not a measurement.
{"formula": "GaAl2Te3", "space_group": "C2/m", "property": "effective masses", "method": {"name": "r²SCAN+rVV10 without spin–orbit coupling or phonons, as the bare bands' conductivity masses, averaged over each edge's carriers at 300 K", "program": "The DFT code and BoltzTraP2 26.3.1", "known_error": "In our tests against HSE06 with spin–orbit coupling, r²SCAN's mean masses were 8% off for the electrons of 12 semiconductors and 13% off for the holes of nine, which were mostly too light."}, "notes": ["A carrier's mass is the harmonic mean over directions.", "The distance to the next band is the least at one k-point, among the states within 0.1 eV of the edge.", "Spin–orbit coupling on its heavy atoms can change the masses markedly.", "Coordinates of k are in the reciprocal axes of the conventional cell.", "The remaining notes are on the crystal's structure and ground state.", "The gap in r²SCAN+rVV10 is typically 20 to 30% too narrow, by our tests."], "structure": {"cell": {"a": 17.849, "b": 4.083, "c": 10.626, "beta": 105.17}, "sites": [["Ga", "4i", 0.2403, 0, 0.3103], ["Al", "4i", 0.1356, 0, 0.4232], ["Al", "4i", 0.4342, 0, 0.9159], ["Te", "4i", 0.1576, 0, 0.0587], ["Te", "4i", 0.1606, 0, 0.6785], ["Te", "4i", 0.4577, 0, 0.6734]], "relaxed_in": "r²SCAN+rVV10", "starting_structure": "a calculated one from the Open Quantum Materials Database"}, "values": {"electron_mass_mₑ": 0.42, "electron_masses_by_direction_mₑ": {"at 15° from the normal to the ab plane": 0.26, "at 15° from a": 0.49, "along b": 0.8}, "electron_mass_within_layers_mₑ": 0.41, "electron_density_of_states_mass_mₑ": 1.5, "effective_density_of_conduction_states_at_300_K_per_cm3": 4.6e+19, "conduction_bottom_at": "near k = (0.25, 0.42, −0.5)", "distance_to_the_next_conduction_band_eV": 0.0, "hole_mass_mₑ": 0.66, "hole_masses_by_direction_mₑ": {"at 3° from a": 0.34, "along b": 1.1, "at 3° from the normal to the ab plane": 1.6}, "hole_mass_within_layers_mₑ": 0.87, "hole_density_of_states_mass_mₑ": 1.4, "effective_density_of_valence_states_at_300_K_per_cm3": 4.1e+19, "valence_top_at": "zone-boundary point k = (1, 0, −0.5)", "distance_to_the_next_valence_band_eV": 0.04}, "ground_state": {"method": "r²SCAN+rVV10", "program": "dft", "energy_above_hull_meV_per_atom": 0, "magnetic_order": "none"}, "run_times": {"this_property": ["r²SCAN+rVV10 single point with band energies, 6 runs (12 atoms, 36 k-points): from 7 s (bands at 43 k-points) to 22 s (bands at 278 k-points) on 16 vCPUs (AMD EPYC), summing to 1.7 min.", "r²SCAN+rVV10 single point with band energies (12 atoms, 36 k-points, bands at 1 k-point): 13 s on 4 vCPUs (AMD EPYC).", "BoltzTraP2, band interpolation and Boltzmann transport (12 atoms, 6 bands, 807 irreducible k-points): 28 s on 4 vCPUs (AMD EPYC).", "Together these used 30 vCPU-minutes."]}}